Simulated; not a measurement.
{"series": "Wet etching by HF, with 2 further water molecules: SiF₃ bound to N", "what_changes": "the group that leaves", "about": "These values are gathered from the members' own records, and the series may have further members that aren't given here. A pair of members is compared in the methods that have both. The methods disagree on it if two put it in opposite orders, each by more than any stated margin, and it's otherwise too close to tell if one is within that margin. Signs are counted likewise. A percentage is null where the mean size is within the margin. Agreement between methods doesn't show that they're right.", "quantities": [{"quantity": "the free-energy barrier at 25 °C, in kJ/mol, as the largest rise from the separate reactants, their complex or an intermediate", "methods_and_checks": ["Each cluster is a free molecule, whose name gives the bond that breaks after a dash, or as atoms 1 and 2 of its SMILES, and one step's rate isn't a film's etch rate. The functionals' values are def2-TZVPD single points by PySCF 2.15.1, in SMD water unless another continuum is named, on B3LYP-D4's structures, which a learned potential proposed, and with B3LYP-D4's vibrations. Any CCSD(T) is Psi4 1.11's DLPNO, with MP2's correction to the basis limit and ωB97M-V's solvation. The separate reactants are the cluster alone, and the etchant with its waters, each at 1 mol/L but for water, which is pure. Every method's barrier is along the path whose top is the lowest found by ωB97M-V, though it may start from a minimum beside that path, and every method's highest free energy is on that same path, which needn't be the lowest by the other methods. These calculations missed their check against measurements. ωB97M-V's barriers are 13 kJ/mol (17%) off on average for molecules in water, and order 49 of 53 clearly different pairs rightly, but its differences are about as far off as the measured ones are large. Against films' etch rates it's 27 kJ/mol (30%) off for Si, Ge and their compounds, and 44 (54%) too low for metals' oxides. It orders only 24 of 35 clear pairs of films rightly, and wrongly makes nitride faster than silica in dilute HF, and Ge slower than Si in H₂O₂."], "members": [{"member": "SiF₃–NHSiH₃", "note": "Associative. Its record lists a doubt.", "ωB97M-V": 45.8, "PBE0-D3(BJ)": 41.8, "r²SCAN-D4": 41.5, "LC-ωPBE-D3(BJ)": 48.1, "CCSD(T)": 43.7, "ωB97M-V in C-PCM": 46.5}, {"member": "SiF₃–N(SiH₃)₂", "note": "Associative.", "ωB97M-V": 32.2, "PBE0-D3(BJ)": 36.2, "r²SCAN-D4": 26.1, "LC-ωPBE-D3(BJ)": 35.1, "CCSD(T)": 45.3, "ωB97M-V in C-PCM": 42.7}], "agreement": {"margin": 4.0, "all methods": {"on_each_member's_sign": {"agree": 2, "disagree": 0}, "on_each_pair's_order": {"agree": 0, "disagree": 0, "too_close_to_tell": 1}}, "PBE0-D3(BJ) against ωB97M-V": {"on_each_member's_sign": {"agree": 2, "disagree": 0}, "on_each_pair's_order": {"agree": 1, "disagree": 0}, "mean_difference": 0.0, "mean_absolute_difference_as_percent_of_the_mean_size": 10.3, "mean_absolute_difference_in_changes_between_members_as_percent_of_their_mean_size": 58.8}, "r²SCAN-D4 against ωB97M-V": {"on_each_member's_sign": {"agree": 2, "disagree": 0}, "on_each_pair's_order": {"agree": 1, "disagree": 0}, "mean_difference": -5.2, "mean_absolute_difference_as_percent_of_the_mean_size": 13.3, "mean_absolute_difference_in_changes_between_members_as_percent_of_their_mean_size": 13.2}, "LC-ωPBE-D3(BJ) against ωB97M-V": {"on_each_member's_sign": {"agree": 2, "disagree": 0}, "on_each_pair's_order": {"agree": 1, "disagree": 0}, "mean_difference": 2.6, "mean_absolute_difference_as_percent_of_the_mean_size": 6.7, "mean_absolute_difference_in_changes_between_members_as_percent_of_their_mean_size": 4.4}, "CCSD(T) against ωB97M-V": {"on_each_member's_sign": {"agree": 2, "disagree": 0}, "on_each_pair's_order": {"agree": 0, "disagree": 0, "too_close_to_tell": 1}, "mean_difference": 5.5, "mean_absolute_difference_as_percent_of_the_mean_size": 19.5, "mean_absolute_difference_in_changes_between_members_as_percent_of_their_mean_size": 111.8}, "ωB97M-V in C-PCM against ωB97M-V": {"on_each_member's_sign": {"agree": 2, "disagree": 0}, "on_each_pair's_order": {"agree": 0, "disagree": 0, "too_close_to_tell": 1}, "mean_difference": 5.6, "mean_absolute_difference_as_percent_of_the_mean_size": 14.4, "mean_absolute_difference_in_changes_between_members_as_percent_of_their_mean_size": 72.1}}}, {"quantity": "the path's highest free energy above the separate reactants at 25 °C, in kJ/mol", "methods_and_checks": ["Each cluster is a free molecule, whose name gives the bond that breaks after a dash, or as atoms 1 and 2 of its SMILES, and one step's rate isn't a film's etch rate. The functionals' values are def2-TZVPD single points by PySCF 2.15.1, in SMD water unless another continuum is named, on B3LYP-D4's structures, which a learned potential proposed, and with B3LYP-D4's vibrations. Any CCSD(T) is Psi4 1.11's DLPNO, with MP2's correction to the basis limit and ωB97M-V's solvation. The separate reactants are the cluster alone, and the etchant with its waters, each at 1 mol/L but for water, which is pure. Every method's barrier is along the path whose top is the lowest found by ωB97M-V, though it may start from a minimum beside that path, and every method's highest free energy is on that same path, which needn't be the lowest by the other methods. These calculations missed their check against measurements. ωB97M-V's barriers are 13 kJ/mol (17%) off on average for molecules in water, and order 49 of 53 clearly different pairs rightly, but its differences are about as far off as the measured ones are large. Against films' etch rates it's 27 kJ/mol (30%) off for Si, Ge and their compounds, and 44 (54%) too low for metals' oxides. It orders only 24 of 35 clear pairs of films rightly, and wrongly makes nitride faster than silica in dilute HF, and Ge slower than Si in H₂O₂."], "members": [{"member": "SiF₃–NHSiH₃", "ωB97M-V": 29.8, "PBE0-D3(BJ)": 33.8, "r²SCAN-D4": 22.9, "LC-ωPBE-D3(BJ)": 34.6, "CCSD(T)": 40.8, "ωB97M-V in C-PCM": 38.5}, {"member": "SiF₃–N(SiH₃)₂", "ωB97M-V": 32.2, "PBE0-D3(BJ)": 36.2, "r²SCAN-D4": 26.1, "LC-ωPBE-D3(BJ)": 35.1, "CCSD(T)": 45.3, "ωB97M-V in C-PCM": 42.7}], "agreement": {"margin": 4.0, "all methods": {"on_each_member's_sign": {"agree": 2, "disagree": 0}, "on_each_pair's_order": {"agree": 0, "disagree": 0, "too_close_to_tell": 1}}, "PBE0-D3(BJ) against ωB97M-V": {"on_each_member's_sign": {"agree": 2, "disagree": 0}, "on_each_pair's_order": {"agree": 0, "disagree": 0, "too_close_to_tell": 1}, "mean_difference": 4.0, "mean_absolute_difference_as_percent_of_the_mean_size": 12.9, "mean_absolute_difference_in_changes_between_members_as_percent_of_their_mean_size": null}, "r²SCAN-D4 against ωB97M-V": {"on_each_member's_sign": {"agree": 2, "disagree": 0}, "on_each_pair's_order": {"agree": 0, "disagree": 0, "too_close_to_tell": 1}, "mean_difference": -6.5, "mean_absolute_difference_as_percent_of_the_mean_size": 21.0, "mean_absolute_difference_in_changes_between_members_as_percent_of_their_mean_size": null}, "LC-ωPBE-D3(BJ) against ωB97M-V": {"on_each_member's_sign": {"agree": 2, "disagree": 0}, "on_each_pair's_order": {"agree": 0, "disagree": 0, "too_close_to_tell": 1}, "mean_difference": 3.85, "mean_absolute_difference_as_percent_of_the_mean_size": 12.4, "mean_absolute_difference_in_changes_between_members_as_percent_of_their_mean_size": null}, "CCSD(T) against ωB97M-V": {"on_each_member's_sign": {"agree": 2, "disagree": 0}, "on_each_pair's_order": {"agree": 0, "disagree": 0, "too_close_to_tell": 1}, "mean_difference": 12.0, "mean_absolute_difference_as_percent_of_the_mean_size": 38.9, "mean_absolute_difference_in_changes_between_members_as_percent_of_their_mean_size": null}, "ωB97M-V in C-PCM against ωB97M-V": {"on_each_member's_sign": {"agree": 2, "disagree": 0}, "on_each_pair's_order": {"agree": 0, "disagree": 0, "too_close_to_tell": 1}, "mean_difference": 9.6, "mean_absolute_difference_as_percent_of_the_mean_size": 31.0, "mean_absolute_difference_in_changes_between_members_as_percent_of_their_mean_size": null}}}, {"quantity": "the free energy of the whole reaction with the neutral reagent, between separate molecules with no explicit water at 25 °C, in kJ/mol", "methods_and_checks": ["Each cluster is a free molecule, whose name gives the bond that breaks after a dash, or as atoms 1 and 2 of its SMILES, and one step's rate isn't a film's etch rate. The functionals' values are def2-TZVPD single points by PySCF 2.15.1, in SMD water unless another continuum is named, on B3LYP-D4's structures, which a learned potential proposed, and with B3LYP-D4's vibrations. Any CCSD(T) is Psi4 1.11's DLPNO, with MP2's correction to the basis limit and ωB97M-V's solvation. The separate reactants are the cluster alone, and the etchant with its waters, each at 1 mol/L but for water, which is pure.", "Against eight measured equilibria, ωB97M-V's net reactions are 28 kJ/mol (109%) too favourable for the four in which HF replaces a borate's OH, and 6 (47%) off on average for the rest.", "Against the NBS tables (Wagman et al., J. Phys. Chem. Ref. Data 11, Suppl. 2, 1982), ωB97M-V in SMD hydrates a lone HF 14 kJ/mol (43%) too weakly, and a water 4 kJ/mol (16%) too strongly, which by itself makes the side with HF too high."], "members": [{"member": "SiF₃–NHSiH₃", "ωB97M-V": -42.2, "PBE0-D3(BJ)": -39.2, "r²SCAN-D4": -49.1, "LC-ωPBE-D3(BJ)": -36.0, "CCSD(T)": -45.0, "ωB97M-V in C-PCM": -45.2}, {"member": "SiF₃–N(SiH₃)₂", "ωB97M-V": -50.0, "PBE0-D3(BJ)": -47.3, "r²SCAN-D4": -57.0, "LC-ωPBE-D3(BJ)": -43.2, "CCSD(T)": -53.4, "ωB97M-V in C-PCM": -51.4}], "agreement": {"margin": 4.0, "all methods": {"on_each_member's_sign": {"agree": 2, "disagree": 0}, "on_each_pair's_order": {"agree": 1, "disagree": 0}}, "PBE0-D3(BJ) against ωB97M-V": {"on_each_member's_sign": {"agree": 2, "disagree": 0}, "on_each_pair's_order": {"agree": 1, "disagree": 0}, "mean_difference": 2.85, "mean_absolute_difference_as_percent_of_the_mean_size": 6.2, "mean_absolute_difference_in_changes_between_members_as_percent_of_their_mean_size": 3.8}, "r²SCAN-D4 against ωB97M-V": {"on_each_member's_sign": {"agree": 2, "disagree": 0}, "on_each_pair's_order": {"agree": 1, "disagree": 0}, "mean_difference": -6.95, "mean_absolute_difference_as_percent_of_the_mean_size": 15.1, "mean_absolute_difference_in_changes_between_members_as_percent_of_their_mean_size": 1.3}, "LC-ωPBE-D3(BJ) against ωB97M-V": {"on_each_member's_sign": {"agree": 2, "disagree": 0}, "on_each_pair's_order": {"agree": 1, "disagree": 0}, "mean_difference": 6.5, "mean_absolute_difference_as_percent_of_the_mean_size": 14.1, "mean_absolute_difference_in_changes_between_members_as_percent_of_their_mean_size": 7.7}, "CCSD(T) against ωB97M-V": {"on_each_member's_sign": {"agree": 2, "disagree": 0}, "on_each_pair's_order": {"agree": 1, "disagree": 0}, "mean_difference": -3.1, "mean_absolute_difference_as_percent_of_the_mean_size": 6.7, "mean_absolute_difference_in_changes_between_members_as_percent_of_their_mean_size": 7.7}, "ωB97M-V in C-PCM against ωB97M-V": {"on_each_member's_sign": {"agree": 2, "disagree": 0}, "on_each_pair's_order": {"agree": 1, "disagree": 0}, "mean_difference": -2.2, "mean_absolute_difference_as_percent_of_the_mean_size": 4.8, "mean_absolute_difference_in_changes_between_members_as_percent_of_their_mean_size": 20.5}}}]}